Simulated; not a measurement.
{"material": "amorphous SiO₂/largely crystalline HfO₂ with an oxide layer of 75% In and 25% V", "family": "dipole layers between amorphous silica and largely crystalline hafnia", "design": {"dopant": "In", "codopant": "V", "share": 25}, "added_cations_1e14_per_cm2": {"In": 5.44, "V": 1.81}, "method": "Learned potentials made this structure. NEP89 quenched the two films, and PET-MAD relaxed them, and then, with every mass set to 25 u, melted the middle of the stack at 5000 K, held it at 3200 K for 4.5 ps, cooled it to 1400 K in 9 ps and then to 100 K, and relaxed it. r²SCAN at 500 eV (PAW, Γ point, dipole correction) then relaxed it for up to 12 steps, towards 0.12 eV/Å. Atoms tagged 0 stayed where the potentials put them, and those tagged 2 moved as one body. The undoped stacks' and crystalline oxides' values were calculated beforehand in the DFT code, with the same PAW files. A threshold shift is the vacuum step of a blank, which is the same stack with a layer of HfO₂, less this stack's.", "check_against_measurements": "This method missed its check: for six elements, differences between mean shifts were 0.32 V off, where 0.25 was allowed and predicting no change gives 0.44. That supports a large change's direction, and not its size. The other quantities are unchecked. No measured shift was compared for In. No measured shift was compared for V.", "limits": "There is no silicon channel, gate metal or fixed charge, and the layer was put at the interface by hand. The potentials have no explicit long-range electrostatics. PET-MAD's energies favour large dipoles more than r²SCAN's do, so it probably exaggerates differences between layers. The slab's free faces can set its gap. The melt's height is fixed by an assumed volume for each oxide, which the added thickness mostly repeats.", "note": "This is one small glass. Its step scatters from glass to glass by 0.6 to 1.2 V, depending on the layer, so only the mean of many is a prediction. A state's shares are as the DFT code divides it among the atoms, and another division would give other shares.", "zero_of_the_shifts": "The blank only adds HfO₂ to HfO₂, which should shift nothing, yet its vacuum step lies 0.26 ± 0.05 V from that of the stack with no layer, for an unknown cause. So the zero of these shifts is unsure by about that much, and those from the blank were mostly more negative than the measured ones. This layer's mean shift is negative from the blank and positive from the stack with no layer, so the calculation doesn't show which way it moves a threshold.", "threshold_shift_of_all_cells_V": {"mean": -0.093, "standard_error": 0.066, "cells": 123, "mean_from_the_stack_with_no_layer": 0.174}, "r2SCAN": {"vacuum_step_hafnia_less_silica_eV": -1.875, "slab_gap_eV": 2.547, "highest_filled_state_shares": {"O": 0.95, "Si": 0.0, "Hf": 0.05, "In": 0.0, "V": 0.0}, "lowest_empty_state_shares": {"O": 0.28, "Si": 0.02, "Hf": 0.01, "In": 0.0, "V": 0.68}, "threshold_shift_V": 0.523, "largest_force_left_eV_per_angstrom": 0.371, "dopants": {"In": {"effective_coordination_number": 4.51, "oxygen_bond_angstrom": 2.129, "share_of_its_oxygens_on_Si": 0.59, "share_of_its_oxygens_on_Hf": 0.41}, "V": {"effective_coordination_number": 3.93, "oxygen_bond_angstrom": 1.706, "share_of_its_oxygens_on_Si": 0.5, "share_of_its_oxygens_on_Hf": 0.38}}, "Si_O_Si_bridges": 39, "oxygens_on_one_Si": 18, "O_O_bonds": 0}, "structure_from_the_learned_potentials": {"cell_angstrom": [10.5, 10.5, 29.0], "elements": "O O O O Si O O Si O Si O Si O O O O O Si Si O O Si Si Si O Si O O O Si O O O Si Si O O O Si O Si O O Si O Si O O Si O O O O O Si O O O O O O Si O Si Si O O O Si O O Si O O Hf O O O O O Hf O Hf Hf O O O Hf Hf O Hf Hf O O Hf Hf O O O O O O O O O Hf O O Hf Hf O O O O O O O Hf O O O Hf Hf Hf O Hf Hf O O O Hf O O O Hf O O O Hf O Hf O Hf O In O O O O O O O O O O O In V O In O In In V In O", "tags": "1110101011001110101010100111111101010000011100000000000110011100111100011122121222121121222221111111221212212122121121211121112222122112211121221111111111111111111111", "positions_angstrom": [[1.426, 3.843, 13.188], [7.456, 7.658, 9.93], [9.292, 3.205, 12.861], [5.884, 2.443, 5.513], [1.661, 5.152, 12.237], [0.564, 1.267, 5.428], [4.217, 1.825, 12.151], [8.22, 1.629, 8.313], [8.041, 5.642, 11.594], [4.299, 5.224, 10.345], [4.979, 0.571, 7.279], [3.121, 4.092, 7.696], [7.666, 9.574, 15.956], [10.225, 7.47, 11.326], [0.72, 9.388, 9.684], [8.508, 2.124, 5.274], [8.333, 6.876, 16.586], [9.2, 8.319, 5.89], [1.686, 8.323, 8.976], [8.0, 7.351, 5.284], [5.194, 0.524, 9.97], [5.835, 0.018, 8.532], [7.3, 7.062, 11.484], [1.862, 1.843, 8.79], [3.276, 1.653, 5.644], [4.517, 7.886, 8.979], [8.234, 2.161, 9.867], [3.41, 4.885, 9.055], [0.512, 5.04, 11.074], [10.491, 6.286, 10.186], [9.279, 6.132, 9.149], [1.339, 6.832, 9.496], [7.012, 6.582, 7.561], [10.454, 3.495, 13.884], [3.934, 6.487, 6.183], [3.194, 8.701, 9.398], [9.583, 1.3, 7.51], [5.411, 6.386, 5.489], [4.66, 1.943, 6.463], [0.157, 7.94, 5.241], [6.974, 6.236, 5.96], [0.01, 10.194, 11.995], [3.196, 2.075, 9.664], [6.103, 9.975, 15.656], [1.915, 0.639, 7.699], [9.534, 1.0, 5.906], [1.792, 3.168, 7.828], [2.84, 7.321, 5.324], [8.152, 7.243, 8.522], [7.395, 0.229, 8.125], [2.162, 9.77, 5.438], [4.149, 7.168, 7.625], [7.429, 4.682, 5.642], [3.195, 5.057, 6.408], [1.643, 8.293, 5.821], [6.208, 0.678, 14.538], [4.812, 6.745, 10.087], [9.048, 9.944, 5.639], [7.467, 2.858, 7.555], [2.601, 0.082, 11.172], [1.628, 6.471, 13.159], [6.316, 2.281, 14.727], [4.41, 3.12, 7.552], [1.981, 0.748, 6.053], [3.866, 1.104, 10.791], [0.739, 1.461, 9.923], [5.688, 8.913, 8.617], [3.17, 5.04, 11.584], [7.337, 3.072, 5.947], [9.196, 7.953, 7.493], [1.437, 8.235, 7.418], [1.03, 0.075, 10.748], [6.489, 3.113, 13.327], [0.556, 7.324, 16.487], [2.304, 0.551, 23.331], [0.551, 6.95, 23.755], [4.954, 5.58, 18.273], [2.307, 9.798, 21.747], [0.533, 8.66, 20.134], [5.804, 9.805, 21.743], [9.303, 0.552, 23.329], [5.804, 7.278, 21.944], [2.249, 10.4, 19.695], [5.804, 0.555, 23.327], [7.664, 8.64, 20.098], [10.206, 4.806, 14.902], [5.804, 2.028, 21.937], [5.841, 9.76, 19.482], [7.555, 8.392, 22.227], [7.554, 4.51, 23.7], [5.804, 5.804, 23.332], [0.555, 3.138, 22.229], [4.055, 4.509, 23.704], [0.473, 3.647, 19.989], [9.369, 10.108, 19.657], [9.367, 8.56, 15.948], [9.453, 8.8, 18.061], [5.728, 2.942, 18.02], [4.898, 2.757, 15.489], [7.329, 5.737, 19.548], [0.554, 4.508, 23.7], [9.304, 7.273, 21.934], [7.593, 3.23, 20.108], [7.557, 6.952, 23.754], [5.912, 8.169, 18.176], [7.555, 3.142, 22.226], [2.304, 7.27, 21.941], [2.268, 1.056, 16.537], [4.053, 8.39, 22.231], [9.174, 4.512, 19.617], [7.554, 9.76, 23.702], [0.552, 9.757, 23.698], [0.444, 0.686, 19.89], [2.304, 2.021, 21.939], [4.281, 0.477, 19.269], [7.563, 0.494, 19.078], [4.052, 6.95, 23.759], [5.881, 4.272, 19.571], [9.305, 2.024, 21.939], [9.723, 6.342, 19.04], [3.421, 6.51, 16.376], [4.577, 4.691, 16.323], [4.053, 3.141, 22.229], [3.982, 1.704, 17.524], [5.268, 8.692, 15.158], [3.931, 7.351, 18.297], [2.304, 5.801, 23.332], [5.803, 4.556, 21.745], [4.053, 1.701, 23.755], [4.055, 9.759, 23.704], [2.342, 3.912, 19.292], [7.553, 1.702, 23.752], [9.302, 9.801, 21.744], [2.265, 6.122, 18.918], [7.817, 7.319, 18.495], [9.305, 4.55, 21.743], [0.554, 1.699, 23.758], [9.91, 1.279, 17.431], [0.801, 7.484, 18.503], [4.066, 5.15, 14.303], [9.304, 5.804, 23.326], [8.76, 3.913, 17.756], [0.555, 8.387, 22.226], [2.306, 4.55, 21.748], [4.53, 3.696, 12.81], [2.436, 1.895, 18.96], [2.378, 8.866, 18.256], [5.475, 4.285, 10.92], [0.213, 10.065, 15.603], [6.363, 5.393, 15.606], [8.04, 8.475, 12.187], [7.594, 2.683, 15.683], [3.106, 3.704, 17.374], [5.961, 7.066, 12.376], [5.426, 0.204, 16.986], [9.892, 8.136, 14.002], [5.458, 6.864, 14.312], [0.564, 1.098, 16.185], [4.205, 8.442, 20.083], [1.662, 6.241, 15.152], [0.267, 2.244, 14.903], [7.762, 2.038, 17.691], [8.35, 4.809, 15.906], [9.709, 8.647, 12.408], [7.795, 3.547, 11.44], [4.086, 3.567, 20.17]]}, "structure_after_r2SCAN": {"cell_angstrom": [10.5, 10.5, 29.0], "elements": "O O O O Si O O Si O Si O Si O O O O O Si Si O O Si Si Si O Si O O O Si O O O Si Si O O O Si O Si O O Si O Si O O Si O O O O O Si O O O O O O Si O Si Si O O O Si O O Si O O Hf O O O O O Hf O Hf Hf O O O Hf Hf O Hf Hf O O Hf Hf O O O O O O O O O Hf O O Hf Hf O O O O O O O Hf O O O Hf Hf Hf O Hf Hf O O O Hf O O O Hf O O O Hf O Hf O Hf O In O O O O O O O O O O O In V O In O In In V In O", "tags": "1110101011001110101010100111111101010000011100000000000110011100111100011122121222121121222221111111221212212122121121211121112222122112211121221111111111111111111111", "positions_angstrom": [[1.76, 3.576, 12.766], [7.527, 7.627, 9.972], [9.612, 3.09, 12.779], [5.884, 2.443, 5.513], [1.82, 5.012, 11.995], [0.564, 1.267, 5.428], [4.302, 1.742, 12.153], [8.22, 1.629, 8.313], [8.227, 5.585, 11.571], [4.451, 5.199, 10.24], [4.979, 0.571, 7.279], [3.121, 4.092, 7.696], [8.596, 9.467, 15.506], [10.226, 7.45, 11.137], [0.782, 9.385, 9.654], [8.508, 2.124, 5.274], [9.05, 6.682, 16.305], [9.2, 8.319, 5.89], [1.744, 8.31, 8.962], [8.0, 7.351, 5.284], [5.187, 0.491, 9.96], [5.835, 0.018, 8.532], [7.393, 6.955, 11.5], [1.862, 1.843, 8.79], [3.276, 1.653, 5.644], [4.574, 7.876, 8.963], [8.332, 2.126, 9.85], [3.45, 4.909, 9.02], [0.609, 4.956, 10.886], [10.536, 6.224, 10.056], [9.293, 6.068, 9.055], [1.396, 6.804, 9.427], [7.012, 6.582, 7.561], [10.929, 3.182, 13.651], [3.934, 6.487, 6.183], [3.248, 8.671, 9.423], [9.583, 1.3, 7.51], [5.411, 6.386, 5.489], [4.66, 1.943, 6.463], [0.157, 7.94, 5.241], [6.974, 6.236, 5.96], [-0.021, 10.18, 11.921], [3.195, 2.065, 9.677], [7.064, 9.986, 15.31], [1.915, 0.639, 7.699], [9.534, 1.0, 5.906], [1.792, 3.168, 7.828], [2.84, 7.321, 5.324], [8.152, 7.243, 8.522], [7.395, 0.229, 8.125], [2.162, 9.77, 5.438], [4.149, 7.168, 7.625], [7.429, 4.682, 5.642], [3.195, 5.057, 6.408], [1.643, 8.293, 5.821], [7.015, 0.587, 14.092], [4.955, 6.726, 10.023], [9.048, 9.944, 5.639], [7.467, 2.858, 7.555], [2.6, 0.079, 11.18], [1.724, 6.24, 13.014], [6.922, 2.18, 14.376], [4.41, 3.12, 7.552], [1.981, 0.748, 6.053], [3.877, 1.076, 10.784], [0.738, 1.464, 9.917], [5.737, 8.908, 8.599], [3.377, 5.036, 11.487], [7.337, 3.072, 5.947], [9.196, 7.953, 7.493], [1.437, 8.235, 7.418], [1.043, 0.073, 10.719], [6.806, 3.052, 13.013], [1.38, 6.99, 16.172], [3.163, 0.39, 23.031], [1.41, 6.788, 23.455], [5.786, 5.452, 18.038], [3.166, 9.636, 21.447], [1.387, 8.443, 19.827], [6.664, 9.644, 21.443], [10.162, 0.391, 23.029], [6.663, 7.117, 21.644], [3.138, 10.153, 19.356], [6.663, 0.393, 23.028], [8.534, 8.454, 19.82], [10.893, 4.384, 14.81], [6.663, 1.867, 21.638], [6.738, 9.605, 19.253], [8.414, 8.23, 21.927], [8.414, 4.348, 23.4], [6.663, 5.643, 23.032], [1.414, 2.976, 21.929], [4.914, 4.347, 23.404], [1.306, 3.438, 19.686], [10.232, 9.916, 19.345], [10.196, 8.31, 15.676], [10.277, 8.572, 17.77], [6.436, 2.901, 17.663], [5.537, 2.546, 15.238], [8.194, 5.554, 19.316], [1.413, 4.346, 23.4], [10.164, 7.112, 21.634], [8.401, 3.04, 19.834], [8.416, 6.79, 23.454], [6.786, 8.049, 17.93], [8.414, 2.98, 21.926], [3.163, 7.109, 21.641], [2.994, 0.961, 16.246], [4.912, 8.228, 21.931], [9.993, 4.265, 19.28], [8.413, 9.598, 23.402], [1.412, 9.596, 23.398], [1.336, 0.458, 19.449], [3.163, 1.859, 21.639], [5.144, 0.143, 18.67], [8.421, 0.327, 18.842], [4.911, 6.789, 23.459], [6.728, 4.114, 19.286], [10.164, 1.862, 21.64], [10.572, 6.088, 18.698], [4.488, 6.552, 16.048], [5.338, 4.503, 16.143], [4.912, 2.979, 21.929], [4.752, 1.562, 17.152], [6.012, 8.806, 15.096], [4.805, 7.241, 18.008], [3.163, 5.639, 23.032], [6.662, 4.395, 21.445], [4.912, 1.539, 23.455], [4.914, 9.597, 23.404], [3.184, 3.733, 19.05], [8.412, 1.54, 23.453], [10.161, 9.64, 21.444], [3.138, 5.945, 18.592], [8.671, 7.115, 18.251], [10.164, 4.389, 21.443], [1.413, 1.537, 23.458], [10.62, 1.037, 17.009], [1.65, 7.243, 18.188], [4.236, 4.781, 14.326], [10.163, 5.642, 23.026], [9.39, 3.68, 17.463], [1.414, 8.225, 21.926], [3.165, 4.388, 21.448], [4.779, 3.619, 12.637], [3.398, 1.708, 18.742], [3.199, 8.65, 17.915], [5.628, 4.231, 10.738], [1.138, 9.714, 15.361], [6.974, 5.258, 15.213], [8.101, 8.294, 12.327], [8.207, 2.62, 15.298], [3.809, 3.574, 17.118], [6.03, 6.84, 12.371], [6.665, 0.389, 16.641], [10.352, 7.934, 13.711], [5.917, 6.936, 14.384], [1.306, 0.822, 15.811], [5.009, 8.34, 19.811], [2.42, 5.772, 14.872], [0.868, 1.807, 14.442], [8.405, 1.763, 17.257], [8.978, 4.638, 15.6], [9.79, 8.579, 12.286], [8.115, 3.506, 11.36], [4.95, 3.415, 19.899]]}, "run_times": ["melt and quench of 2 cells with the learned potential PET-MAD, 64 runs (166 atoms): 2,128 to 5,548 s each on 4 vCPUs (AMD EPYC, Intel Xeon).", "r²SCAN relaxation, 127 runs (166 atoms): 118 to 1,987 s each on 16 vCPUs (AMD EPYC, Intel Xeon).", "HSE06 single point, 4 runs (166 atoms): 522 to 996 s each on 16 vCPUs (AMD EPYC, Intel Xeon)."]}